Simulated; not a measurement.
{"formula": "Mg3Au8", "space_group": "C2/m", "property": "Mössbauer parameters", "of": {"nucleus": "197Au"}, "method": {"name": "r²SCAN", "program": "dft", "known_error": "Those of linear gold(I) were 11 to 38% too small, and those of square-planar gold(III) up to 1.9 mm/s off, most of all where the measured one is near zero."}, "notes": ["Spin–orbit coupling is left out, which can move the gradients at and beside Au. In our tests it moved some heavy elements' by next to nothing, and Bi's in Bi₂Se₃ by over half."], "caution": "Some of these results are doubtful; see the notes after them.", "structure": {"cell": {"a": 9.324, "b": 4.024, "c": 10.472, "beta": 104.32}, "sites": [["Mg", "2a", 0, 0, 0], ["Mg", "4i", 0.0996, 0, 0.6418], ["Au", "4i", 0.1806, 0, 0.2725], ["Au", "4i", 0.2723, 0, 0.91], ["Au", "4i", 0.3699, 0, 0.5451], ["Au", "4i", 0.4558, 0, 0.1811]], "relaxed_in": "r²SCAN", "starting_structure": "a calculated one from the Alexandria database"}, "values": {"sites": {"Au1": {"isomer_shift_mm_per_s": null, "quadrupole_splitting_mm_per_s": 0.54, "Vzz_1e21_V_per_m2": 5.05, "asymmetry": 0.14, "Vzz_axis": "at 45° to its shortest bond (to Mg)"}, "Au2": {"isomer_shift_mm_per_s": null, "quadrupole_splitting_mm_per_s": 0.54, "Vzz_1e21_V_per_m2": 5.07, "asymmetry": 0.04, "Vzz_axis": "at 90° to its shortest bond (to Au)"}, "Au3": {"isomer_shift_mm_per_s": null, "quadrupole_splitting_mm_per_s": 0.74, "Vzz_1e21_V_per_m2": 6.56, "asymmetry": 0.59, "Vzz_axis": "along b"}, "Au4": {"isomer_shift_mm_per_s": null, "quadrupole_splitting_mm_per_s": -1.56, "Vzz_1e21_V_per_m2": -14.7, "asymmetry": 0.13, "Vzz_axis": "at 89° to its shortest bond (to Mg)"}}}, "ground_state": {"method": "r²SCAN", "program": "dft", "energy_above_hull_meV_per_atom": 3, "magnetic_order": "none"}, "notes_on_the_results": {"notes": ["The parameters are for atoms at rest. Velocities are for the γ ray of 77.3 keV. The splitting has the sign of eQVzz, for the ground level's tabulated quadrupole moment Q of +547 mb (Stone, IAEA, INDC(NDS)-0833, 2021). A site's number counts its element's sites in the structure's order.", "At Au1 the isomer shift comes out as +1.25 mm/s.", "At Au2 the isomer shift comes out as +1.19 mm/s.", "At Au2, a coarser mesh of k-points changes the quadrupole splitting by 0.03 mm/s.", "At Au3 the isomer shift comes out as +1.76 mm/s.", "At Au4 the isomer shift comes out as +1.51 mm/s.", "By Löwdin's projections in the DFT code, Au2's d orbitals hold 9.78 electrons, and dxy + dx²−y² − (dxz + dyz)/2 − dz² is −0.01, with z along the axis of Vzz; Au3's d orbitals hold 9.80 electrons, and dxy + dx²−y² − (dxz + dyz)/2 − dz² is −0.01, with z along the axis of Vzz; Au4's d orbitals hold 9.81 electrons, and dxy + dx²−y² − (dxz + dyz)/2 − dz² is +0.02, with z along the axis of Vzz. These counts move charge from anions to cations, so they compare only between sites with like neighbours, and to about 0.03 electron. A positive imbalance makes Vzz more positive, but uneven p orbitals, which aren't counted, often outweigh it.", "The isomer shift is against a source in Pt, from the density at the nucleus by a straight line that is fitted to the measured shifts of 12 sites. It misses those by nearly a fifth of their range, so the shift isn't given as a value."]}, "run_times": {"this_property": ["r²SCAN single point with electric field gradients (11 atoms, 1,024 k-points): 30 s on 16 vCPUs (Intel Xeon).", "r²SCAN single point with electric field gradients on a coarser k-mesh as a check (11 atoms, 540 k-points): 42 s on 4 vCPUs (Intel Xeon).", "r²SCAN single point (11 atoms, 540 k-points): 25 s on 16 vCPUs (AMD EPYC).", "Together these used 17 vCPU-minutes."]}}